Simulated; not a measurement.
{"formula": "BaWF5", "space_group": "C2/c", "property": "refractive index and optical absorption", "method": {"name": "r²SCAN+U by independent particles, moved to HSE06's gap, without excitons, local fields, phonons or spin–orbit coupling", "program": "dft", "known_error": "We have no test on magnets, and in our tests on 54 other crystals with direct gaps over 1.2 eV, it missed the refractive index measured below the gap by 3% on average."}, "notes": ["In a magnet one shift for all transitions is crude, and those within an ion's own shell, which colour many such crystals, are missing. If p, d or f levels of W form a band edge, spin–orbit coupling mixes them, which can brighten a weak or forbidden transition, though not one that parity forbids, and can shrink the spread between polarisations.", "Spin–orbit coupling, which is left out, may change the gap and this spectrum.", "The onsets share the error of HSE06's gap. In our one test on a magnet of a 4d or 5d metal HSE06's gap was about 2 eV wider than the measured one, and in 44 magnetic insulators of 3d metals it missed by 0.7 eV on average.", "The remaining notes are on the crystal's structure and ground state.", "The gap in r²SCAN+U may be too narrow, but a U on Mo or W can also open a gap in a crystal that is really a metal.", "The magnetic orders were compared without spin–orbit coupling, which is strong on W, and can change which is lowest.", "r²SCAN+U can choose the wrong magnetic order, or give one to a crystal that really has none."], "caution": "The crystal's structure or ground state is in some doubt; see the notes after the results.", "values": {"refractive_index_at_long_wavelengths": 1.51, "electronic_permittivity": 2.28, "refractive_index_at_589_nm": 1.52, "refractive_index_at_589_nm_by_polarisation": {"along b": 1.52, "at 3° from c": 1.52, "nearly perpendicular to the bc plane": 1.53}, "birefringence_at_long_wavelengths": 0.015, "birefringence_at_589_nm": 0.016, "abbe_number": 56, "onset_of_direct_absorption_at_1_per_μm_eV": 4.75, "onset_above_band_gap_eV": 1.69, "onset_of_direct_absorption_at_10_per_μm_eV": 8.22, "direct_absorption_at_589_nm_per_μm": 0, "efficiency_of_an_ideal_solar_cell_0.5_μm_thick_by_direct_absorption_percent": 0.0}, "structure": {"cell": {"a": 10.052, "b": 7.317, "c": 8.261, "beta": 114.71}, "sites": [["Ba", "4e", 0, 0.4583, 0.25], ["W", "4a", 0, 0, 0], ["F", "4e", 0, 0.0737, 0.25], ["F", "8f", 0.0097, 0.2822, 0.9743], ["F", "8f", 0.2232, 0.0234, 0.6134]], "relaxed_in": "r²SCAN+U (U = 3 eV on W)", "starting_structure": "a calculated one from the Alexandria database"}, "ground_state": {"method": "r²SCAN+U", "program": "dft", "energy_above_hull_meV_per_atom": 109, "magnetic_order": "antiferromagnetic"}, "notes_on_the_results": {"notes": ["Every transition is moved down by 0.21 eV, which makes the least direct gap 3.10 eV, as in HSE06. The band gap in HSE06 is 3.06 eV, and without phonons nothing is absorbed between the two.", "The transition across r²SCAN+U's least direct gap, at Γ, is forbidden or nearly so: its Kane energy 2|p|²/m is under 0.01 eV. No transition at that point up to 3.0 eV higher has a mean Kane energy of 1 eV.", "Direct absorption that is under 1 per μm, but can still matter in a thick piece, begins at the least direct gap of 3.10 eV.", "Some polarisation reaches 1 per μm at 4.71 eV, and each has done so by 5.19 eV. But they don't all reach it at once until 5.47 eV.", "Up to 10 eV, the mean ε₂, smoothed by 0.1 eV, has peaks of 0.21 at 5.0 eV, 1.8 at 8.9 eV and 2.3 at 9.8 eV.", "Sunlight (AM1.5G) offers 1.5 mA/cm² above the band gap of 3.06 eV, of which a film 500 nm thick on a mirror, with no reflection at its front, absorbs 0.0. With only the radiative loss of a perfect absorber with that gap, a film's efficiency would be 0.0%.", "The remaining notes are on the crystal's structure and ground state.", "Another structure of this formula, one built by analogy with a form of BaCrF₅, in space group P2_12_12_1, lies 48 meV per atom below the crystal.", "The lowest calculated mixture of competing phases rests on the fitted energy of W, with which that metal's compounds are usually off by 0.1 eV for each of its atoms, and seldom by over 0.3. Alloys and other metal-rich compounds of W are left out in r²SCAN+U, and one of them might lower the mixture."]}, "run_times": {"this_property": ["HSE06 single point with band energies (14 atoms, 18 k-points, bands at 4 k-points, spin-polarised): 19 s on 16 vCPUs (AMD EPYC).", "PBEsol+U single point (14 atoms, 12 k-points, spin-polarised): 9 s on 4 vCPUs (AMD EPYC).", "HSE06 single point (14 atoms, 18 k-points, spin-polarised): 14 s on 16 vCPUs (AMD EPYC).", "r²SCAN+U single point with independent-particle optics (14 atoms, 144 k-points, 36-point k-mesh for the optics, 133 bands, k·p interpolation between the k-points, spin-polarised): 47 s on 16 vCPUs (AMD EPYC).", "r²SCAN+U single point with independent-particle optics (14 atoms, 144 k-points, 1 k-point for the optics, 46 empty bands, spin-polarised): 50 s on 16 vCPUs (AMD EPYC).", "Together these used 35 vCPU-minutes."]}}